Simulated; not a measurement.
{"formula": "Ba2SiO4", "space_group": "Pnma", "property": "effective masses", "method": {"name": "r²SCAN without spin–orbit coupling or phonons, as the bare bands' conductivity masses, averaged over each edge's carriers at 300 K", "program": "The DFT code and BoltzTraP2 26.3.1", "known_error": "In our tests against HSE06 with spin–orbit coupling, r²SCAN's mean masses were 8% off for the electrons of 12 semiconductors and 13% off for the holes of nine, which were mostly too light."}, "notes": ["A carrier's mass is the harmonic mean over directions.", "The distance to the next band is the least at one k-point, among the states within 0.1 eV of the edge.", "The remaining notes are on the crystal's structure and ground state.", "A crystal with this formula and space group has been made, but this one began from another, predicted structure, and needn't have the same arrangement of atoms.", "The gap in r²SCAN is typically 20 to 30% too narrow, by our tests."], "caution": "The crystal's structure or ground state is in some doubt; see the notes after the results.", "values": {"electron_mass_mₑ": 0.74, "electron_masses_by_direction_mₑ": {"along b": 0.66, "along a": 0.74, "along c": 0.84}, "electron_density_of_states_mass_mₑ": 0.71, "effective_density_of_conduction_states_at_300_K_per_cm3": 1.5e+19, "conduction_bottom_at": "Γ", "distance_to_the_next_conduction_band_eV": 0.26, "hole_mass_mₑ": 2.2, "hole_masses_by_direction_mₑ": {"along b": 1.1, "along c": 3.6, "along a": 6.2}, "hole_density_of_states_mass_mₑ": 2.4, "effective_density_of_valence_states_at_300_K_per_cm3": 9.6e+19, "valence_top_at": "Γ", "distance_to_the_next_valence_band_eV": 0.0}, "structure": {"cell": {"a": 12.387, "b": 7.808, "c": 5.415}, "sites": [["Ba", "4a", 0, 0, 0], ["Ba", "4c", 0.2145, 0.25, 0.4833], ["Si", "4c", 0.3985, 0.25, 0.9365], ["O", "4c", 0.022, 0.25, 0.6811], ["O", "4c", 0.4059, 0.25, 0.2378], ["O", "8d", 0.1639, 0.5799, 0.3259]], "relaxed_in": "r²SCAN", "starting_structure": "a guess, made by putting other elements into a known structure and scaling its cell"}, "ground_state": {"method": "r²SCAN", "program": "dft", "energy_above_hull_meV_per_atom": 104, "magnetic_order": "none"}, "notes_on_the_results": {"notes": ["The remaining notes are on the crystal's structure and ground state.", "The crystal lies 104 meV per atom above another structure of this formula, one from the Materials Project in space group Pnma too but with its atoms arranged differently."]}, "run_times": {"this_property": ["r²SCAN single point with band energies, 5 runs (28 atoms, 24 k-points): from 19 s (bands at 28 k-points) to 43 s (bands at 320 k-points) on 16 vCPUs (AMD EPYC), summing to 2.6 min.", "r²SCAN single point with band energies (28 atoms, 24 k-points, bands at 9 k-points): 21 s on 4 vCPUs (AMD EPYC).", "BoltzTraP2, band interpolation and Boltzmann transport (28 atoms, 10 bands, 227 irreducible k-points): 12 s on 4 vCPUs (AMD EPYC).", "Together these used 44 vCPU-minutes."]}}